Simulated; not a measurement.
{"film": "amorphous In–Ga oxide (In:Ga = 1:2)", "defect": "one added H", "method": "Plane-wave PAW DFT in VASP 6.6.1, with the potentials In_d, Ga_d_GW, Zn, O and H, at 450 eV, in a periodic amorphous cell of about 72 metal atoms, made self-consistent at the one k-point (¼, ¼, ¼). Each run begins with a rough one in PBEsol, which in a charged cell gives a BRMIX warning, as it starts from neutral atoms. Every run is a single point at a structure that r²SCAN relaxed in our DFT code, in a cell that a learned potential had quenched. A defect's structure is a minimum from a search about one site. It needn't be the lowest there, nor its charge the stable one. The cell has one defect for about 100 O, and a uniform background cancels any charge. Its O are matched to the perfect film's by the least movement, which also names any vacant site, and a distance from the defect is from the nearest of that site and its H. r²SCAN and LAK are meta-GGAs, and HSE06 is a screened hybrid. A quadrupole coupling, as NMR sees it, is C_Q = eQV_zz/h, where V_zz is the largest principal value in size of the electric field gradient at the nucleus, with the atoms at rest and no spin. η is that tensor's asymmetry, from 0 to 1, and near 1 the sign of C_Q means little. Q is 2.85783 for ²H, −25.58 for ¹⁷O, 772 for ¹¹⁵In, 107 for ⁷¹Ga and 122 for ⁶⁷Zn, in mb (Pyykkö, Mol. Phys. 116, 1328, 2018), the last good to 8%. The cores are frozen, so their polarisation is left out. The atoms described are any H, any hydroxyl's O, the nearest metal to any H on metal and, where electrons are trapped, the nearby metal or pair of metals whose spheres gain most s electrons in r²SCAN. Beside an H, those must also match the metals that hold the electrons in our DFT code. If that leaves no O or no metal, the most changed one is added, which is that within 4 Å whose 1s level the defect moves most, up or down. In, Ga and Zn count as bonded to O within 2.65, 2.35 and 2.5 Å, and to H within 2.45, 2.2 and 2.25, and H to O within 1.3.", "film's_making": "The film is modelled by 8 cubic, periodic and stoichiometric cells of 180 atoms, with no surface and no hydrogen of their own. A learned potential cooled each from a melt, at 10 K/ps from 1,900 to 700 K, at no pressure. r²SCAN relaxed the cells to zero pressure, though a cube keeps a shear stress of about 1 GPa, and aged them: it put a vacancy (neutral, and +2) or a proton at each O, or a hydride beside each metal atom, relaxed, undid that and relaxed again, and kept any form that was over 0.04 eV lower with no O–O or metal–metal bond. A wider search can still find lower ones. A sputtered or ALD film isn't made so, and its structure may differ.", "known_errors": "Against PySCF's r²SCAN with all electrons in 11 small molecules, the gradients at In, Ga and Zn were on average 10 to 12% too small with the usual potentials, and 2 to 4% with semicore ones, which free the next s and p shells. With either they were about 4% too small at O, and 3% too large at H. In four cells of amorphous InGaZnO₄, semicore potentials raised In's by 10%, Ga's by 9% and Zn's by 4%. No value here is corrected for that. In five defects' cells with the usual potentials, a cutoff of 600 eV or four k-points moved an element's in r²SCAN by under 1% on average. No larger cell was tried, and no second code has repeated a film.", "lab_check": "Against seven measured couplings of Zn, Ga and O in crystalline oxides and hydroxides, r²SCAN's median miss was 20%, which misses our bar of 15%, LAK's 20% and HSE06's 18%. r²SCAN's were 20 to 26% too small at three Ga, 43% at the one Zn, and up to 17% too large at three O. With semicore potentials, which we tried afterwards, its median miss was 18%. We found none at In or H, or in a film.", "series": "Quadrupole couplings: added H atoms in amorphous In–Ga oxide (In:Ga = 1:2)", "cell": {"name": "cell 8, site 115", "atoms_with_no_defect": "In24 Ga48 O108", "side_Å": 13.18, "film's_density_g/cm³": 5.82}, "charge": "+1", "hydrogen_is": "a hydroxyl", "atoms_within_4_Å_of_the_defect_or_described_below,_by_their_numbers_in_this_cell,_xyz_in_Å": "H 180: 0.00 0.00 0.00; O 144: -0.01 -1.01 0.09; O 83: 0.28 1.63 -0.02; Ga 46: -1.06 -1.86 -1.17; O 115: 1.56 -0.69 2.19; In 3: 2.21 -1.70 0.44; O 126: -2.27 -0.59 -1.57; Ga 63: 2.04 1.96 -0.32; O 151: 2.96 0.36 -0.32; In 19: -0.18 -1.70 2.47; Ga 70: -0.81 2.86 -0.78; O 133: 1.50 -0.04 -3.00; O 120: -3.39 0.58 0.89; O 134: 0.97 -3.24 1.21; Ga 28: -3.39 0.87 -1.01; O 104: -0.60 2.55 -2.62; O 101: -2.62 2.61 -0.57; Ga 36: 3.12 -0.17 -2.10; O 103: -0.31 -2.63 -2.67; O 150: -1.73 -0.26 3.34; Ga 37: 0.87 1.70 -3.28; O 123: 2.98 -1.95 -1.54; O 155: 0.98 1.95 3.21; Ga 59: 2.29 0.68 3.09; In 15: -3.22 -1.20 1.86; O 146: 2.23 2.38 -2.17; O 85: -1.91 -2.79 2.11", "nuclei": [{"nucleus": "²H of atom 180", "is": "a hydroxyl's H", "neighbours_(and_how_many_O_each_metal_has)": "nearest O at 1.013 and 1.65 Å; its O has Ga at 1.85 Å (4 O), In at 2.35 Å (6 O), In at 2.49 Å (6 O)", "C_Q_MHz": {"r²SCAN": 0.169, "LAK": 0.168, "HSE06": 0.169}, "η": {"r²SCAN": 0.05, "LAK": 0.06, "HSE06": 0.05}}, {"nucleus": "¹⁷O of atom 144", "is": "a hydroxyl's O", "neighbours_(and_how_many_O_each_metal_has)": "Ga at 1.85 Å (4 O), In at 2.35 Å (6 O), In at 2.49 Å (6 O); H at 1.013 Å", "from_the_defect_Å": 1.01, "in_the_perfect_film": "Ga at 1.78 Å (4 O), In at 2.12 Å (6 O), In at 2.22 Å (6 O)", "moved_from_there_Å": 0.41, "in_the_perfect_film_in_r²SCAN": {"C_Q_MHz": 5.71, "η": 0.29}, "C_Q_MHz": {"r²SCAN": -4.54, "LAK": -4.65, "HSE06": -4.6}, "η": {"r²SCAN": 0.45, "LAK": 0.38, "HSE06": 0.51}}, {"nucleus": "⁷¹Ga of atom 46", "is": "the most changed metal within 4 Å", "neighbours": "O at 1.81, 1.84, 1.85 and 1.85 Å; nearest metal In at 3.07 Å", "from_the_defect_Å": 2.44, "in_the_perfect_film": "O at 1.78, 1.82, 1.86 and 1.87 Å; nearest metal In at 3.04 Å", "moved_from_there_Å": 0.07, "in_the_perfect_film_in_r²SCAN": {"C_Q_MHz": -17.9, "η": 0.98}, "C_Q_MHz": {"r²SCAN": -13.3, "LAK": -13.3, "HSE06": -13.9}, "η": {"r²SCAN": 0.71, "LAK": 0.71, "HSE06": 0.69}}], "other_atoms_within_4_Å": {"columns": "the atom (and its neighbours), its distance from the defect in Å, C_Q in MHz in the perfect film in r²SCAN, the same here in r²SCAN, LAK and HSE06, and η here in r²SCAN", "rows": ["O 83 (Ga2) 1.65 -5.05 5.11 4.74 5.29 0.60", "O 115 (In2Ga) 2.78 5.60 5.91 5.44 6.18 0.44", "In 3 (6 O) 2.82 282 190 188 201 0.81", "O 126 (InGa2) 2.82 5.56 5.43 5.00 5.70 0.30", "Ga 63 (4 O) 2.84 22.5 18.9 19.0 19.7 0.22", "O 151 (InGa3) 3.00 3.13 3.11 2.94 3.26 0.48", "In 19 (6 O) 3.01 -295 -339 -338 -359 0.09", "Ga 70 (4 O) 3.07 -17.1 -11.3 -11.3 -12.0 0.85", "O 133 (InGa2) 3.35 5.19 5.12 4.71 5.40 0.41", "O 120 (InGa2) 3.55 5.43 5.41 4.94 5.64 0.06", "O 134 (In2Ga, was In2Ga2) 3.59 -4.18 5.05 4.77 5.23 0.66", "Ga 28 (5 O) 3.65 16.8 18.3 18.4 18.9 0.43", "O 104 (InGa2) 3.71 5.66 5.62 5.16 5.88 0.66", "O 101 (Ga3) 3.74 6.00 6.04 5.78 6.15 0.24", "Ga 36 (4 O) 3.76 12.3 13.0 13.1 13.3 0.22", "O 103 (In2Ga) 3.76 5.43 5.33 4.93 5.59 0.12", "O 150 (In4) 3.77 4.69 4.39 4.09 4.64 0.17", "Ga 37 (4 O) 3.80 21.9 22.2 22.2 23.0 0.40", "O 123 (InGa2) 3.88 6.13 6.05 5.67 6.27 0.02", "O 155 (In2Ga) 3.88 5.90 5.65 5.27 5.87 0.40", "Ga 59 (4 O) 3.90 17.9 17.7 17.7 18.3 0.78", "In 15 (5 O) 3.91 -185 -191 -191 -201 0.95", "O 146 (InGa2) 3.92 4.74 4.68 4.38 4.86 0.21", "O 85 (In3) 3.99 5.31 5.50 5.10 5.79 0.62"]}, "run_times": ["r²SCAN ground state, with core levels and field gradients, in VASP, 2 runs (180 to 181 atoms): 852 to 1,226 s each on 16 vCPUs (AMD EPYC).", "LAK ground state, with core levels and field gradients, in VASP (181 atoms): 1,072 s on 16 vCPUs (AMD EPYC).", "HSE06 ground state, with core levels and field gradients, in VASP (181 atoms): 3,117 s on 16 vCPUs (Intel Xeon)."]}